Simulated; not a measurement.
{"formula": "Al2Si4O11", "space_group": "P-1", "property": "point defect", "of": {"defect": "O vacancy", "site": ["O", "1a", 0, 0, 0]}, "method": {"name": "HSE06 supercell at one k-point, with the atoms held where r²SCAN+rVV10 left them after a search in PBEsol, and corrected for its size", "program": "VASP 6.6.1, with our DFT code for the band gap and the permittivities, and pydefect 0.10.1 for the correction", "known_error": "Seven anion vacancies' levels were 0.5 eV from measured ones on average."}, "notes": ["The remaining notes are on the crystal's structure and ground state.", "The gap in r²SCAN+rVV10 is typically 20 to 30% too narrow, by our tests."], "caution": "Some of these results are doubtful; see the notes after them.", "structure": {"cell": {"a": 5.182, "b": 5.189, "c": 9.364, "alpha": 85.86, "beta": 79.27, "gamma": 61.36}, "sites": [["Al", "2i", 0.1879, 0.1873, -0.0002], ["Si", "2i", 0.2324, 0.5103, 0.7021], ["Si", "2i", 0.4129, 0.137, 0.2993], ["O", "1a", 0, 0, 0], ["O", "2i", 0.0613, 0.2812, 0.3687], ["O", "2i", 0.1163, 0.4895, 0.8749], ["O", "2i", 0.3998, 0.1813, 0.6319], ["O", "2i", 0.461, 0.6432, 0.6755], ["O", "2i", 0.449, 0.0757, 0.1259]], "relaxed_in": "r²SCAN+rVV10", "starting_structure": "a measured one from the Crystallography Open Database"}, "values": {"host_band_gap_eV": 6.12, "stable_charges": [2, 1, 0], "transition_levels": [{"charges": "+2/+1", "above_valence_band_eV": 1.96, "below_conduction_band_eV": 4.16}, {"charges": "+1/0", "above_valence_band_eV": 2.16, "below_conduction_band_eV": 3.96}]}, "ground_state": {"method": "r²SCAN+rVV10", "program": "our DFT code", "energy_above_hull_meV_per_atom": 56, "magnetic_order": "none"}, "notes_on_the_results": {"notes": ["Charges from +2 to −2 were calculated, in a supercell of 68 atoms whose images lie 10.4 Å apart. There, at one mean-value k-point, away from Γ, VASP relaxed 14 defect structures with PBEsol, and then, with r²SCAN+rVV10, the best at each charge that the defect held. A relaxation stops, often at its first step in the second functional, once it is predicted to gain under 4 meV more in the first or 8 meV in the second, and that gain is counted. One that runs out of steps may have up to 50 meV left. The size correction (after Kumagai and Oba) uses a static permittivity of 4.1 to 5.8 by axis. Of three sites it is on the one that is lowest at a charge of +2, by 0.53 and 3.58 eV in PBEsol. Its other charges were started only there, and on another site its levels may differ. Of the six sites that O has, only three were calculated.", "VASP then ran HSE06 on four of the defect's structures and on the perfect cell, with the atoms held. Those are the states that were stable in r²SCAN or might become so, and the hybrid hasn't tested any other charge. The valence-band top is the perfect cell's highest level, moved by r²SCAN's step from its k-point to the true top, and the gap of 6.1 eV is HSE06's by our DFT code.", "As the Fermi level rises through the gap, the defect's charge goes from +2 to +1, then 0. (+2/+1) lies 1.96 eV above the valence-band top and 4.16 eV below the conduction-band bottom. (+1/0) lies 2.16 eV above the valence-band top and 3.96 eV below the conduction-band bottom. No negative state was found to be stable in the gap (though the crossing (0/−1) lies only 0.12 eV inside the conduction band).", "Counting from the valence-band top, the study from r²SCAN+rVV10's energies, in the same gap, has (+2/+1) at 1.80 eV; (+1/0) at 2.23 eV; (0/−1) at 6.09 eV.", "At a charge of +2, its 2 nearest Al (at first 1.67 Å away) move about 0.55 Å outwards. At a charge of +1, with one unpaired electron and 50% of the atoms' spin on two Al, its 2 nearest Al (at first 1.67 Å away) move by under 0.05 Å on average. At a charge of 0, its 2 nearest Al (at first 1.67 Å away) move about 0.3 Å inwards.", "The charge +1 is stable by only 0.10 eV, which is within this method's error, so it may not be stable at all. HSE06 often makes so wide a gap too narrow, by a few tenths of an eV or, in the widest, by over 2 eV, so levels may lie further from one edge or both than is given, and one just inside the true gap may be missed."]}, "run_times": {"this_property": ["Our DFT code, r²SCAN single point (17 atoms, 60 k-points): 8 s on 4 vCPUs (AMD EPYC).", "Our DFT code, r²SCAN single point (17 atoms, 196 k-points): 7 s on 16 vCPUs (AMD EPYC).", "Our DFT code, r²SCAN single point with band energies, 2 runs (17 atoms): 7 s (60 k-points, bands at 132 k-points) and 7 s (108 k-points, bands at 4 k-points) on 16 vCPUs (AMD EPYC).", "Our DFT code, r²SCAN single point with band energies (17 atoms, 60 k-points, bands at 7 k-points): 7 s on 4 vCPUs (AMD EPYC).", "Our DFT code, HSE06 single point with band energies (17 atoms, 30 k-points, bands at 1 k-point): 54 s on 16 vCPUs (AMD EPYC).", "Our DFT code, r²SCAN DFPT Γ-point phonons, permittivity and Born charges with their ground state (17 atoms, 60 k-points, further k-points of its own for the field's response): 27 s on 16 vCPUs (AMD EPYC).", "pydefect, finite-size charge corrections, 18 runs: 1 to 3 s each on 4 vCPUs (AMD EPYC), summing to 38 s.", "Its runs, timed or not, include those on the perfect crystal, and the semilocal search for the defect's structures."]}}